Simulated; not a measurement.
{"formula": "Cr3Pt12In", "space_group": "P4/mmm", "property": "Bader charges", "method": {"name": "r²SCAN, with Bader's analysis of the density", "program": "our DFT code", "known_error": "In our tests on over 100 crystals, our DFT code's and VASP's mean charges of an element differed by 0.01 e in the median, and by about 0.3 e at most, in perchlorates, where our DFT code's match a calculation with all the electrons."}, "notes": ["Sites are numbered by element in the order of the structure's list, and are given only where an element's atoms differ by 0.05 e or more.", "A Bader charge is not an oxidation state: in a salt it's usually smaller, and in an alloy it also counts how the atoms share the space.", "Our own script averages the atoms' charges, and gives any maximum of the density on a bond between two like atoms of a non-metal or metalloid to those atoms.", "Electrons between the atoms, as in an electride, count as an atom's unless the density has a maximum there.", "The values leave out spin–orbit coupling.", "The remaining notes are on the crystal's structure and ground state.", "r²SCAN puts the magnetic metals Cr, Fe and Co too low in energy beside many of their compounds, so one that has been made can seem unstable, most of all where that element is among its competing phases.", "r²SCAN can give a metal moments that are too large, or that the real one lacks, and can choose the wrong order."], "caution": "The crystal's structure or ground state is in some doubt; see the notes after the results.", "structure": {"cell": {"a": 3.93, "c": 15.714}, "sites": [["Cr", "1a", 0, 0, 0], ["Cr", "2g", 0, 0, 0.2457], ["Pt", "1c", 0.5, 0.5, 0], ["Pt", "1d", 0.5, 0.5, 0.5], ["Pt", "2h", 0.5, 0.5, 0.2456], ["Pt", "4i", 0, 0.5, 0.123], ["Pt", "4i", 0, 0.5, 0.3676], ["In", "1b", 0, 0, 0.5]], "relaxed_in": "r²SCAN", "starting_structure": "a guess, made by putting other elements into a known structure and scaling its cell"}, "values": {"mean_charges_e": {"Cr": 1.19, "Pt": -0.39, "In": 1.13}, "charges_of_unlike_sites_e": {"Pt1": -0.38, "Pt2": -0.45, "Pt3": -0.36, "Pt4": -0.4, "Pt5": -0.38}, "mean_basin_volumes_Å3": {"Cr": 9.5, "Pt": 16.8, "In": 12.7}}, "ground_state": {"method": "r²SCAN", "program": "our DFT code", "energy_above_hull_meV_per_atom": 2, "magnetic_order": "antiferromagnetic"}, "notes_on_the_results": {"notes": ["The remaining notes are on the crystal's structure and ground state.", "In its magnetic order, a distortion shifts atoms by up to 0.04 Å, which is averaged out in the structure that is given."]}, "run_times": {"this_property": ["Our DFT code, r²SCAN single point with Bader charges (64 atoms, 288 k-points, spin-polarised): 13 min on 32 vCPUs (AMD EPYC)."]}}